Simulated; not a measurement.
{"formula": "Ba2SiN2", "space_group": "Cmce", "property": "electric field gradients and quadrupole couplings", "method": {"name": "r²SCAN", "program": "dft", "known_error": "In our tests on 74 crystals, 83 quadrupole couplings of various elements lay typically 10% from the measured ones, and within 25% four times in five, though small ones can be far off."}, "notes": ["The gradients are for atoms at rest. Vzz is the tensor's principal value of largest size. A coupling is the size of eQVzz/h, for the isotope's tabulated quadrupole moment Q (Stone, IAEA, INDC(NDS)-0833, 2021). A site's number counts its element's sites in the structure's order."], "caution": "Some of these results are doubtful; see the notes after them.", "structure": {"cell": {"a": 5.867, "b": 11.624, "c": 12.768}, "sites": [["Ba", "8f", 0, 0.0541, 0.1421], ["Ba", "8f", 0, 0.1424, 0.5754], ["Si", "8f", 0, 0.2357, 0.3374], ["N", "8f", 0, 0.0904, 0.3623], ["N", "8f", 0, 0.1671, 0.9374]], "relaxed_in": "r²SCAN", "starting_structure": "a guess, made by putting other elements into a known structure and scaling its cell"}, "values": {"sites": {"Ba1": {"Vzz_1e21_V_per_m2": 8.63, "asymmetry": 0.88, "isotope": "137Ba", "quadrupole_coupling_size_MHz": 49.2, "highest_NQR_line_MHz": 27.6}, "Ba2": {"Vzz_1e21_V_per_m2": 8.23, "asymmetry": 0.72, "isotope": "137Ba", "quadrupole_coupling_size_MHz": 47.0, "highest_NQR_line_MHz": 25.4}, "Si": {"Vzz_1e21_V_per_m2": 8.31, "asymmetry": 0.38}, "N1": {"Vzz_1e21_V_per_m2": 2.03, "asymmetry": 0.95, "Vzz_axis": "along a", "isotope": "14N", "quadrupole_coupling_size_MHz": 1.0, "highest_NQR_line_MHz": 0.992}, "N2": {"Vzz_1e21_V_per_m2": -1.9, "asymmetry": 0.73, "Vzz_axis": "at 78° to its shortest bond (to Si)", "isotope": "14N", "quadrupole_coupling_size_MHz": 0.938, "highest_NQR_line_MHz": 0.875}}}, "ground_state": {"method": "r²SCAN", "program": "dft", "energy_above_hull_meV_per_atom": 201, "magnetic_order": "none"}, "notes_on_the_results": {"notes": ["By Löwdin's projections, N1's p orbital along the axis of Vzz holds 1.39 electrons, and the two across it 1.45 each on average; N2's p orbital along the axis of Vzz holds 1.49 electrons, and the two across it 1.40 each on average. These counts move charge from anions to cations, so they compare only between sites with like neighbours, and to about 0.03 electron. In our tests an imbalance of under 0.2 electron followed the gradient poorly.", "At Ba1, Ba2 and Si, a coarser mesh of k-points may change the gradient by up to a quarter, or by 0.04 × 10²¹ V/m² where it is small.", "Where the asymmetry is near 1, Vzz's sign and axis say little.", "The remaining notes are on the crystal's structure and ground state.", "The ground state's bands, in r²SCAN, touch or overlap only slightly, and that functional can close a real gap."]}, "run_times": {"this_property": ["r²SCAN single point with electric field gradients, 2 runs (20 atoms): 14 s (240 k-points) and 23 s (432 k-points) on 16 vCPUs (AMD EPYC).", "r²SCAN single point (20 atoms, 240 k-points): 19 s on 16 vCPUs (AMD EPYC).", "Together these used 15 vCPU-minutes."]}}